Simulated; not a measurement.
{"title": "Diffusion of H through Ti₂N, as an interstitial", "series": ["H in conducting nitrides, between the sites", "Light impurities in Ti₂N, between the sites"], "method": "Plane-wave PAW DFT in VASP 6.6.1, in a neutral periodic cell of the ideal crystal, of fixed size, with no spin–orbit coupling. The supercells have no spin, though PBEsol tested the guest's main structures for a moment. The learned potentials PET-MAD-S 1.6 and PET-OMat-S 1.0 proposed structures and shaped the optimiser's steps, and give none of the values. r²SCAN relaxed them with quicker settings: a coarse 2×2×2 k-mesh, a smearing of 0.2 eV, a cutoff of 400 eV, and softer PAW datasets, some with fewer semicore shells. Those also gave the guest's force constants, by central differences with the host held still. Its final energies are single points at 500 eV, with the recommended or harder datasets, on a 5×5×5 mesh in the coarse mesh's density (Harris's energy), extrapolated from a smearing of 0.1 eV to none. For those each structure was given any symmetry that it had within 0.1 Å, and stretched to those datasets' lattice, which was relaxed at 800 eV. r²SCAN+rVV10, PBEsol and RPBE gave single points at those structures on the coarse mesh, stretched to each one's own lattice (for r²SCAN+rVV10 only to first order, by the pressure), and take r²SCAN's correction for the mesh and its force constants. Each relaxed its own gases and elements.", "search": "Between them the potentials found 15 forms and tried 62 paths. r²SCAN's runs on those that could matter numbered 10 for single points, 3 for relaxations and 5 for searches for saddles. Each new saddle that converged was followed down to its ends. Twenty random cases were searched again, harder and from another seed but with the same potentials. They gave no path that was over 0.02 eV (1%) lower. The guest may push out a host atom that stays near, but the crystal has no other defect. In a real film, grain boundaries are often much faster than the lattice.", "definitions": "A migration barrier is the highest saddle of the lowest path found on which the guest can travel without end in those directions, over its lowest form. Directions are on the conventional cell's three axes. The diffusivity is a lone interstitial's, from harmonic transition-state theory for each hop found, summed over the crystal's network of them. It counts only the guest's own vibrations, and leaves out the host's, tunnelling, recrossing, expansion, melting and changes of phase. The theory fails where a barrier is under a few kT, and an error of 0.1 eV is 0.75 decades at 400 °C. The activation energy and D₀ are those of the tangent to ln D against 1/kT. The permeability is the interstitials' steady flux times a film's thickness, with 1 bar of each named gas on one side and no guest on the other. It assumes a dilute solution, surfaces in equilibrium with the gases, and that no compound of the guest forms, so under a reactive gas it's only a coefficient, to be scaled down to the guest's real activity. A relaxation volume is the defect's swelling of the crystal at a fixed shape: the rise in the cell's pressure times its volume, over the bulk modulus for an even scaling of the perfect crystal. A free crystal's can differ much where the crystal is anisotropic or its atoms shift under pressure, and a small one even in sign. The strain energy is roughly what the even swelling would release, and hasn't been taken off.", "known_errors": "The main method was set against measurements of hydrogen in compounds: 1 of its activation energies was off by 22% (0.10 eV too high). That had too few cases for a verdict. Any other quantity here is unchecked. In tests, a still finer mesh moved barriers by up to 0.04 eV (3%) in eight cases, harder datasets at 600 eV by up to 0.01 eV (1%) in six, and a self-consistent density by as much in five. The fine mesh's own correction can be 0.2 eV (about 10%), so the path that the coarse one chose may not be quite the lowest. The cell's size wasn't tested. Relaxation volumes come from the coarse mesh, and were up to 12% off for five interstitials, and probably about 20% for copper's vacancy, though one doubtful test gave 50%. A hop that seemed to lie well under the highest had only one single point, which can miss its top.", "doubts": ["Some of these results are doubtful; see the notes after them."], "host": {"name": "Ti₂N", "structure": "anti-rutile", "space_group": "P4_2/mnm (136)", "r²SCAN lattice constants, Å": [4.943, 4.943, 3.028], "r²SCAN bulk modulus, under a uniform stretch with no relaxation, GPa": 217, "supercell": "96 sites, about 12 Å or more from their images", "formation energy, eV per atom": {"r²SCAN": -1.45, "r²SCAN+rVV10": -1.51, "PBEsol": -1.47, "RPBE": -1.18}, "r²SCAN mean Bader charges, e": {"Ti": 1.01, "N": -2.02}}, "traps": "In r²SCAN, the N vacancy binds this guest by 0.38 eV. In r²SCAN, the Ti vacancy binds this guest by 0.38 eV. Such traps lower the effective diffusivity, but not the steady permeation by interstitials.", "values": {"migration barrier along [0 0 1], eV": {"static": {"r²SCAN": 0.08, "r²SCAN+rVV10": 0.07, "PBEsol": 0.07, "RPBE": 0.08}, "with zero-point energies": {"r²SCAN": 0.02, "r²SCAN+rVV10": 0.01, "PBEsol": 0.01, "RPBE": 0.02}}, "migration barrier in all three dimensions, eV": {"static": {"r²SCAN": 0.9, "r²SCAN+rVV10": 0.92, "PBEsol": 0.97, "RPBE": 0.88}, "with zero-point energies": {"r²SCAN": 0.92, "r²SCAN+rVV10": 0.94, "PBEsol": 0.99, "RPBE": 0.9}}, "agreement": "r²SCAN, r²SCAN+rVV10, PBEsol and RPBE put the lowest static barrier from 0.07 to 0.08 eV, a spread of 12% of r²SCAN's value.", "diffusivity in the fastest direction": {"direction, in r²SCAN at 400 °C": "along [0 0 1]", "log₁₀ D, with D in m²/s": {"100 °C": {"r²SCAN": -6.9, "r²SCAN+rVV10": -6.9, "PBEsol": -6.9, "RPBE": -7.0}, "400 °C": {"r²SCAN": -6.6, "r²SCAN+rVV10": -6.6, "PBEsol": -6.6, "RPBE": -6.7}, "800 °C": {"r²SCAN": -6.4, "r²SCAN+rVV10": -6.4, "PBEsol": -6.4, "RPBE": -6.5}}, "activation energy at 400 °C, eV": {"r²SCAN": 0.06, "r²SCAN+rVV10": 0.06, "PBEsol": 0.05, "RPBE": 0.07}, "log₁₀ D₀ at 400 °C, with D₀ in m²/s": {"r²SCAN": -6.2, "r²SCAN+rVV10": -6.2, "PBEsol": -6.2, "RPBE": -6.2}}, "diffusivity in the slowest direction": {"direction, in r²SCAN at 400 °C": "within the (0 0 1) plane", "log₁₀ D, with D in m²/s": {"100 °C": {"r²SCAN": -19.4, "r²SCAN+rVV10": -19.6, "PBEsol": -20.3, "RPBE": -19.2}, "400 °C": {"r²SCAN": -13.7, "r²SCAN+rVV10": -13.9, "PBEsol": -14.2, "RPBE": -13.6}, "800 °C": {"r²SCAN": -11.1, "r²SCAN+rVV10": -11.2, "PBEsol": -11.4, "RPBE": -11.0}}, "activation energy at 400 °C, eV": {"r²SCAN": 0.94, "r²SCAN+rVV10": 0.96, "PBEsol": 1.01, "RPBE": 0.92}, "log₁₀ D₀ at 400 °C, with D₀ in m²/s": {"r²SCAN": -6.7, "r²SCAN+rVV10": -6.7, "PBEsol": -6.7, "RPBE": -6.7}}, "r²SCAN's diffusivity of deuterium over that of H": {"100 °C": 0.57, "400 °C": 0.66, "800 °C": 0.69}, "log₁₀ of the permeability in the fastest direction, in atoms m⁻¹ s⁻¹": {"under H₂": {"100 °C": {"r²SCAN": 24.5, "r²SCAN+rVV10": 25.2, "PBEsol": 26.8, "RPBE": 21.8}, "400 °C": {"r²SCAN": 22.1, "r²SCAN+rVV10": 22.5, "PBEsol": 23.4, "RPBE": 20.6}, "800 °C": {"r²SCAN": 21.0, "r²SCAN+rVV10": 21.2, "PBEsol": 21.8, "RPBE": 20.0}}}}, "the lowest form, in r²SCAN": {"form": "The guest lies 1.93 Å from the nearest site, which is one of Ti.", "guest's nearest atoms' distances, Å": {"Ti": [1.95, 1.95, 1.95, 1.95]}, "guest's Bader charge, e": -0.79, "guest's Bader volume, Å³": 6.2, "quanta of the guest's vibrations, meV": [79, 161, 161], "relaxation volume, Å³": 0.7, "strain energy of the fixed cell, eV": 0.0, "atoms around the guest (x y z from it, Å)": "Ti -1.02 1.47 0.77; Ti -1.47 -1.02 -0.77; Ti 1.02 -1.47 0.77; Ti 1.47 1.02 -0.77; N -2.48 0.00 0.76; N 0.00 2.48 -0.76; N 2.48 0.00 0.76; N 0.00 -2.48 -0.76; Ti 1.02 -1.48 -2.29; Ti -1.02 1.48 -2.29; Ti 1.48 1.02 2.29; Ti -1.48 -1.02 2.29; N 2.47 0.00 -2.27; N -2.47 0.00 -2.27; N 0.00 -2.47 2.27; N 0.00 2.47 2.27"}, "the highest saddle for travel along [0 0 1], in r²SCAN": {"on a hop in which": "the guest moves 1.51 Å", "form": "The guest lies 1.78 Å from the nearest site, which is one of Ti.", "guest's nearest atoms' distances, Å": {"Ti": [1.88, 1.88, 2.31, 2.31, 2.31, 2.31]}, "guest's Bader charge, e": -0.76, "guest's Bader volume, Å³": 6.2, "quanta of the guest's vibrations across the path, meV": [70, 211], "relaxation volume, Å³": 0.4, "strain energy of the fixed cell, eV": 0.0, "atoms around the guest (x y z from it, Å)": "Ti -1.08 1.54 0.00; Ti 1.08 -1.54 0.00; Ti -1.44 -0.98 -1.51; Ti 1.44 0.98 1.51; Ti -1.44 -0.98 1.51; Ti 1.44 0.98 -1.51; N -2.49 0.01 0.00; N 2.49 -0.01 0.00; N 0.00 2.47 -1.52; N 0.00 -2.47 1.52; N 0.00 -2.47 -1.52; N 0.00 2.47 1.52"}, "the highest saddle for travel in all three dimensions, in r²SCAN": {"on a hop in which": "the guest moves 1.95 Å", "form": "The guest lies 1.71 Å from the nearest site, which is one of Ti.", "guest's nearest atoms' distances, Å": {"Ti": [1.73, 1.73, 1.84, 2.0], "N": [2.08, 2.08]}, "guest's Bader charge, e": -0.65, "guest's Bader volume, Å³": 4.6, "quanta of the guest's vibrations across the path, meV": [189, 251], "relaxation volume, Å³": 2.3, "strain energy of the fixed cell, eV": 0.0, "atoms around the guest (x y z from it, Å)": "Ti 0.47 -0.64 1.54; Ti 0.47 -0.64 -1.54; Ti 0.00 1.84 0.00; Ti -1.99 -0.16 0.00; N -1.04 0.88 -1.57; N -1.04 0.88 1.57; N 1.51 -1.67 0.00; Ti 2.96 -0.18 0.00; Ti 0.03 -3.12 0.00"}, "path": {"about": "These hops can be repeated without end, with any steps between forms that differ by under 0.35 Å, which are taken to have no barrier and aren't listed. Energies here are r²SCAN's with the quicker settings, which can be 0.1 eV or more off, over form A, which is the lowest. A form with no energy wasn't fully relaxed in DFT, and its shape may be a learned potential's.", "forms": {"A": {"energy, eV": 0.0, "form": "The guest lies 1.93 Å from the nearest site, which is one of Ti.", "guest's nearest atoms' distances, Å": {"Ti": [1.95, 1.95, 1.95, 1.95]}}}, "hops": [{"from": "A", "to": "A", "in which": "the guest moves 1.51 Å", "top, eV": 0.08}]}, "notes_on_the_results": {"doubts": ["With zero-point energies the barrier is under 2 kT at 400 °C, so the diffusivities are only rough."]}, "run_times": ["a perfect crystal, relaxed in r²SCAN in VASP, 3 runs (2 to 6 atoms): 251 to 733 s each on 32 vCPUs (AMD EPYC).", "a perfect crystal, relaxed in PBEsol in VASP, 2 runs (2 to 6 atoms): 151 to 274 s each on 32 vCPUs (AMD EPYC).", "a perfect crystal, relaxed in RPBE in VASP, 2 runs (2 to 6 atoms): 138 to 356 s each on 32 vCPUs (AMD EPYC).", "a perfect crystal, relaxed in r²SCAN+rVV10 in VASP, 2 runs (2 to 6 atoms): 262 to 599 s each on 32 vCPUs (AMD EPYC).", "a reference gas, relaxed in r²SCAN in VASP, with its vibrations, 2 runs (2 atoms): 197 to 351 s each on 16 vCPUs (AMD EPYC).", "a reference gas, relaxed in PBEsol in VASP, with its vibrations, 2 runs (2 atoms): 131 to 195 s each on 16 vCPUs (AMD EPYC).", "a reference gas, relaxed in RPBE in VASP, with its vibrations, 2 runs (2 atoms): 90 to 185 s each on 16 vCPUs (AMD EPYC).", "a reference gas, relaxed in r²SCAN+rVV10 in VASP, with its vibrations, 2 runs (2 atoms): 550 to 1,448 s each on 16 vCPUs (AMD EPYC).", "single points in r²SCAN and r²SCAN+rVV10 in VASP, with Bader charges by critic2, and r²SCAN's levels on the fine mesh, 4 runs (96 to 97 atoms): 3,423 to 9,407 s each on 32 vCPUs (AMD EPYC, Intel Xeon).", "a PBEsol single point in VASP, on the coarse mesh, 4 runs (96 to 97 atoms): 493 to 749 s each on 16 vCPUs (AMD EPYC, Intel Xeon).", "a RPBE single point in VASP, on the coarse mesh, 4 runs (96 to 97 atoms): 721 to 1,399 s each on 16 vCPUs (AMD EPYC, Intel Xeon).", "a search for forms and paths with the learned potential PET-MAD-S 1.6, which only proposes structures (97 atoms): 599 s on 8 vCPUs (AMD EPYC).", "a search for forms and paths with the learned potential PET-OMat-S 1.0, which only proposes structures (97 atoms): 904 s on 8 vCPUs (AMD EPYC).", "the choice of the next runs, with any further paths from the learned potential PET-MAD-S 1.6, 6 runs: 2 to 3 s each on 4 vCPUs (AMD EPYC, Intel Xeon).", "a r²SCAN single point in VASP, to screen a proposed structure, 10 runs (97 atoms): 454 to 911 s each on 16 vCPUs (AMD EPYC, Intel Xeon).", "a r²SCAN relaxation in VASP, with the guest's force constants, 3 runs (97 atoms): 1,213 to 3,880 s each on 32 vCPUs (AMD EPYC).", "a r²SCAN search for a saddle in VASP, with the guest's force constants and a descent to its ends, 4 runs (97 atoms): 1,079 to 7,825 s each on 32 vCPUs (AMD EPYC, Intel Xeon).", "a r²SCAN search for a saddle in VASP, from an elastic band, with the guest's force constants and a descent to its ends (97 atoms): 5,259 s on 32 vCPUs (AMD EPYC).", "PBEsol single points in VASP, with and without spin, 2 runs (97 atoms): 1,122 to 1,930 s each on 16 vCPUs (AMD EPYC, Intel Xeon)."]}